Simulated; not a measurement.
{"formula": "CaMg2Ag2Sn2", "space_group": "R-3m", "property": "relaxed structure and formation energy", "method": {"name": "r²SCAN", "program": "dft", "known_error": "On alloys and other crystals with few anions or none in our tests, it missed measured formation enthalpies by 0.05 eV per atom and volumes by 1.5% on average. Its competing phases and elements may have used any of our builds. Put on one zero, their energies agreed within 0.13 meV per atom in nine of ten, but about one magnetic run in fifty ended in another state."}, "notes": ["A learned potential took the relaxation's first steps, and DFT finished it. No distortion of lower symmetry was looked for, except any that an order of spins or orbitals brings, so the crystal may be unstable against one.", "The values with spin–orbit coupling rest on a further run, with no atom moved. All the others leave it out.", "The hull is built from a list of measured and predicted phases of these elements, in the same method. Most of those were relaxed by a learned potential and then loosely by DFT, which in a few left the potential's cell as it was.", "In our tests the cohesive energies of 22 transition metals missed by 0.4 eV per atom on average, and a compound carries its elements' errors in proportion.", "The states at the Fermi level are averaged over about 0.1 eV.", "The formation energy is relative to fcc Ca, hcp Mg, fcc Ag and grey Sn.", "Our list of phases has no other structure of this formula, so none was compared.", "r²SCAN puts grey tin, the reference for Sn, about 0.1 eV per atom too far below white tin, the metal (against the real difference in Mehl et al., arXiv:2010.07168). So a metal's formation energy can be about 0.1 eV too high for each Sn atom, as our fit to measured intermetallics also finds, with a wide scatter. That changes its energy above the hull only where elemental Sn is a competing phase."], "values": {"formation_energy_eV_per_atom": -0.345, "energy_above_hull_meV_per_atom": 15, "cohesive_energy_eV_per_atom": 2.88, "band_gap_eV": 0.0, "states_at_fermi_level_per_eV_per_atom": 0.22, "unenhanced_sommerfeld_coefficient_mJ_per_K2_per_mol_of_atoms": 0.52, "density_g_per_cm3": 5.57, "volume_Å3_per_atom": 23.09, "magnetic_order": "none", "formation_energy_with_spin_orbit_eV_per_atom": -0.346, "band_gap_with_spin_orbit_eV": 0.0, "states_at_fermi_level_with_spin_orbit_per_eV_per_atom": 0.21, "dimensions_of_bonding": 3, "is_polar": false, "nearest_neighbours_Å": {"Ag–Sn": 2.81, "Mg–Ag": 2.84, "Ca–Sn": 3.33}, "neighbours": {"Ca": "6 Sn at 3.33 Å, 2 Mg at 3.48 Å and 6 Ag at 3.80 Å", "Mg": "3 Ag at 2.84 Å, 4 Sn (1 at 3.05 and 3 at 3.12 Å), 3 Mg at 3.10 Å and 1 Ca at 3.48 Å", "Ag": "3 Sn at 2.81 Å, 3 Mg at 2.84 Å, 1 Ag at 3.15 Å and 3 Ca at 3.80 Å [3 more Mg at 3.57 Å]", "Sn": "3 Ag at 2.81 Å, 4 Mg (1 at 3.05 and 3 at 3.12 Å) and 3 Ca at 3.33 Å"}, "lowest_mixture_of_other_formulas": [{"formula": "CaAgSn", "space_group": "P-6m2", "share_of_atoms": 0.429, "formation_energy_eV_per_atom": -0.564, "structure_is_by_analogy": true}, {"formula": "Mg2Sn", "space_group": "Fm-3m", "share_of_atoms": 0.214, "formation_energy_eV_per_atom": -0.26, "structure_is_from": "the Materials Project"}, {"formula": "MgAgSn", "space_group": "F-43m", "share_of_atoms": 0.214, "formation_energy_eV_per_atom": -0.153, "structure_is_by_analogy": true}, {"formula": "MgAg", "space_group": "Pm-3m", "share_of_atoms": 0.143, "formation_energy_eV_per_atom": -0.211, "structure_is_from": "the Materials Project"}], "energy_above_that_mixture_meV_per_atom": 15}, "structure": {"cell": {"a": 4.696, "c": 25.384}, "sites": [["Ca", "3a", 0, 0, 0], ["Mg", "6c", 0, 0, 0.1373], ["Ag", "6c", 0, 0, 0.4379], ["Sn", "6c", 0, 0, 0.2572]], "relaxed_in": "r²SCAN", "before_relaxation": {"source": "a calculated one from the Alexandria database", "space_group": "R-3m", "cell": {"a": 4.723, "c": 25.432}, "sites": [["Ca", "3a", 0, 0, 0], ["Mg", "6c", 0, 0, 0.1379], ["Ag", "6c", 0, 0, 0.4382], ["Sn", "6c", 0, 0, 0.2591]]}}, "notes_on_the_results": {"notes": ["No moments survive from a start with parallel spins.", "Its electrons could fill whole bands, but these overlap the next by at least 1.49 eV."]}, "run_times": {"relaxation_and_ground_state": ["The learned potential PET-MAD, first guess at the structure, which DFT may not use (7 atoms): 11 s on 4 vCPUs (AMD EPYC).", "r²SCAN single point, 4 runs (7 atoms): from 7 s (242 k-points, light settings) to 13 s (578 k-points) on 4 vCPUs (AMD EPYC), summing to 39 s.", "r²SCAN relaxation (7 atoms, 256 k-points, 5 steps): 17 s on 4 vCPUs (AMD EPYC).", "r²SCAN single point with band energies (7 atoms, 338 k-points, bands at 154 k-points): 19 s on 4 vCPUs (AMD EPYC).", "r²SCAN single point with density of states (7 atoms, 108 k-points, 864-point k-mesh for the density of states): 12 s on 4 vCPUs (AMD EPYC).", "r²SCAN+SOC single point with density of states (7 atoms, 108 k-points, 864-point k-mesh for the density of states): 16 s on 16 vCPUs (AMD EPYC).", "Together these used 11 vCPU-minutes."]}}